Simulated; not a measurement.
{"material": "amorphous In₄₀Sn₂₉Ge₁₉Zn₁₂ oxide", "nominal_atomic_percent": {"Ge": 7.09, "In": 14.93, "O": 62.69, "Sn": 10.82, "Zn": 4.48}, "how_its_cells_were_made": "The learned potential PET-MAD-S 1.6 cooled 6 melts of about 99 atoms (starting temperature 3200 to 4100 K) at 69 to 90 K/ps, with its pressure corrected to DFT's, to 45% of their starting temperature, and then to 300 K in a few ps. VASP, in r²SCAN+rVV10 without spin, then relaxed each glass's atoms and volume at 0 K. Springs kept the hot anions from pairing. So fast a quench leaves more disorder than a real glass has, and the composition may really crystallise or unmix.", "cell": "Number 6 of 6. One cell's values scatter about the glass's.", "atoms_in_the_cell": {"Ge": 7, "In": 14, "O": 60, "Sn": 10, "Zn": 5}, "structure": {"method": "A learned potential's quench, last relaxed in r²SCAN+rVV10 by our DFT code.", "cubic_cell_side_angstrom": 10.71, "positions_angstrom": {"Ge": [[6.32, 9.0, 9.76], [7.51, 10.51, 6.68], [5.57, 7.48, 3.31], [1.22, 3.01, 6.92], [2.7, 6.31, 4.81], [9.82, 3.44, 4.55], [1.56, 0.12, 6.82]], "In": [[5.0, 3.9, 3.25], [9.73, 0.96, 2.66], [1.72, 0.94, 0.51], [9.87, 8.12, 6.81], [7.86, 5.93, 1.3], [3.48, 1.29, 4.8], [1.39, 9.25, 3.83], [4.66, 4.29, 6.93], [4.43, 8.88, 6.25], [0.34, 7.14, 0.89], [9.29, 10.25, 10.02], [7.23, 5.96, 5.46], [4.39, 1.12, 8.57], [4.31, 6.3, 0.21]], "O": [[0.37, 7.87, 5.23], [2.82, 2.92, 6.24], [9.23, 7.2, 2.24], [3.28, 4.7, 1.08], [6.34, 5.95, 2.83], [2.83, 2.09, 9.65], [8.45, 2.36, 4.26], [6.01, 4.24, 5.08], [3.31, 0.19, 7.01], [6.62, 7.94, 8.42], [3.4, 5.74, 6.31], [5.56, 2.49, 7.31], [0.21, 2.7, 3.39], [0.77, 1.46, 7.61], [10.41, 3.47, 6.18], [5.53, 1.77, 4.28], [1.16, 7.51, 2.75], [1.54, 0.3, 5.07], [2.82, 10.2, 10.12], [1.22, 5.32, 4.65], [5.67, 10.65, 9.74], [6.33, 5.81, 10.56], [5.69, 2.53, 9.83], [0.82, 6.96, 8.24], [3.67, 5.13, 9.06], [4.16, 7.7, 2.31], [2.47, 7.58, 0.14], [8.04, 1.29, 10.0], [3.52, 5.4, 3.54], [2.27, 10.32, 2.12], [0.3, 5.19, 2.25], [5.03, 0.1, 1.67], [7.93, 1.55, 6.96], [10.09, 9.87, 3.43], [10.38, 0.78, 0.68], [7.73, 9.16, 0.06], [0.82, 9.5, 7.61], [9.02, 6.41, 10.15], [6.4, 5.37, 7.35], [8.54, 3.96, 1.28], [3.41, 8.17, 8.0], [6.67, 8.81, 2.89], [7.59, 0.81, 2.19], [1.13, 4.13, 8.27], [8.56, 7.47, 5.03], [4.41, 10.11, 4.46], [7.59, 10.35, 4.92], [5.0, 8.28, 10.66], [9.06, 5.0, 4.35], [3.18, 2.73, 3.28], [5.86, 10.22, 7.12], [5.57, 7.37, 5.07], [8.99, 6.32, 7.46], [5.97, 2.96, 1.73], [2.91, 8.03, 4.92], [0.12, 8.84, 10.27], [1.35, 2.97, 0.97], [8.48, 4.16, 8.84], [8.77, 9.73, 7.65], [0.67, 5.2, 10.44]], "Sn": [[2.37, 3.97, 10.11], [1.94, 4.17, 2.73], [10.37, 6.54, 3.86], [7.32, 2.57, 8.62], [7.39, 6.13, 8.87], [3.68, 9.29, 1.12], [1.83, 8.64, 9.18], [10.26, 5.43, 8.77], [6.33, 1.27, 0.56], [6.09, 10.69, 3.5]], "Zn": [[10.33, 3.85, 0.94], [8.52, 8.8, 3.6], [7.66, 2.94, 2.58], [2.65, 6.36, 7.91], [6.81, 2.46, 5.56]]}}, "density": {"method": "The volume that VASP's r²SCAN+rVV10 gave after the learned potential's quench.", "known_error": "It was 4% from the measured density (root mean square) in 45 oxide glasses and dense films.", "g_per_cm3": 6.2}, "thermal_conductivity": {"method": "Calculated by the harmonic theory of Allen and Feldman, in r²SCAN+rVV10 without spin, by our plane-wave PAW DFT code. That relaxed the cell's atoms again at its volume, to 0.003 eV/Å, and found its force constants by perturbation theory, at 500 eV and Γ. They were interpolated to 4×4×4 wavevectors, with the long-ranged forces of the Born charges. A mode's diffusivity sums its couplings to the others by the heat flux, and we gave that sum's delta function a Gaussian's standard deviation of 1.1 meV, which is four spacings of the lower half of the modes. The modes have Bose–Einstein statistics, and the structure is frozen at every temperature. Anharmonicity, the long free paths of sound waves, any electrons' heat and a film's interfaces are left out.", "known_error": "It usually reads low, and it failed its check on films. For about 55 bulk oxide glasses at room temperature, it gave a median 0.8 of the measured value, and 0.65 to 1.1 for eight in ten. About a quarter of those were measured as diffusivities, which we multiplied by our own heat capacities. For 19 oxide and nitride films the median was 0.8 too, but that range was 0.5 to 1.6, and it predicted the changes between one laboratory's films no better than assuming none. In–Zn and In–Ga–Zn oxides read 0.45 to 0.75, and no oxide of Hf or Zr could be checked. Other temperatures are nearly unchecked, and the cold values can be much lower still, as Si₃N₄'s was at 100 K.", "at_300_k_w_per_m_k": 0.731, "along_x_y_and_z_at_300_k_w_per_m_k": [0.748, 0.741, 0.705], "by_temperature_w_per_m_k": {"100 K": 0.425, "150 K": 0.55, "200 K": 0.634, "250 K": 0.692, "300 K": 0.731, "400 K": 0.78, "500 K": 0.807, "600 K": 0.823}}, "dielectric_response": {"method": "Perturbation theory in r²SCAN+rVV10 by our DFT code, on a shifted 2×2×2 mesh, with the ions' part from the harmonic modes at Γ. One soft mode can dominate that part in a cell.", "known_error": "These weren't themselves checked against measurements. In 356 oxide cells both constants were a median 2% above those of a method in VASP, whose static constant erred by about 25% against measured oxides. That one was 1.6 to 1.8 times too high for five of nine films with much La or Zr, and only 0.4 to 0.6 of the four highest measured constants, those of Nb₂O₅, SrTa₂O₆, LaLuO₃ and a bismuth borate.", "electronic_dielectric_constant": 4.15, "static_dielectric_constant": 14.5, "mean_born_charges_e": {"Ge": 3.36, "In": 3.4, "O": -2.02, "Sn": 4.01, "Zn": 2.06}}, "run_times": ["r²SCAN+rVV10 relaxation, perturbation theory with a field and Allen–Feldman sums in our DFT code (96 atoms): 534 s on 16 vCPUs (AMD EPYC)."]}